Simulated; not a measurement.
{"formula": "Zr2NiRuSb2", "space_group": "I-42d", "property": "Seebeck coefficient against doping and temperature", "of": {"carriers": "holes"}, "method": {"name": "Boltzmann equation at a constant relaxation time, on HSE06's bands with spin–orbit coupling, as our own script fitted them to its levels and r²SCAN's", "program": "The DFT code and BoltzTraP2 26.3.1", "known_error": "In our tests on 16 doped crystals with gaps under 1 eV in r²SCAN, it missed 66 measured coefficients by 20 μV/K in the median, and nine in ten by under 70."}, "notes": ["BoltzTraP2 interpolated the bands from 163 k-points that symmetry leaves distinct, and misses further points near the edges by about 2 meV.", "In an intermetallic compound of a transition metal, HSE06 can make the gap far too wide.", "Each mass is that of one parabolic band with as many holes and the same conductivity or Seebeck coefficient. Those are of the holes alone, and count the undoped crystal's own among them.", "The values without an axis are for grains of all orientations side by side.", "While one sign of carrier conducts, the coefficient depends on how the relaxation time changes with energy, and not on its length. The second set of values has scattering in proportion to the density of states, which in doped crystals missed measurements by more, nearly always falling short, and sometimes had the wrong sign.", "Doping only moves the Fermi level in the static crystal's bands, which is crude at 10²¹ per cm³. Phonon drag and polarons are left out, and whether the crystal can be so doped or so heated isn't calculated."], "caution": "Some of these results are doubtful; see the notes after them.", "structure": {"cell": {"a": 6.215, "c": 12.415}, "sites": [["Zr", "8d", 0.2473, 0.25, 0.125], ["Ni", "4a", 0, 0, 0], ["Ru", "4b", 0, 0, 0.5], ["Sb", "8d", 0.7535, 0.25, 0.125]], "relaxed_in": "r²SCAN", "starting_structure": "a calculated one from the Open Quantum Materials Database"}, "values": {"net_doping_per_cm3": [1e+18, 1e+19, 1e+20, 1e+21], "seebeck_coefficient_microvolt_per_K": {"300 K": [459, 272, 138, 86], "600 K": [635, 441, 266, 147], "900 K": [260, 529, 353, 190]}, "seebeck_coefficient_with_scattering_by_density_of_states_microvolt_per_K": {"300 K": [361, 175, 51, -15], "600 K": [491, 297, 124, 16], "900 K": [87, 371, 200, 57]}, "seebeck_coefficient_by_axis_microvolt_per_K": {"a": {"300 K": [463, 275, 137, 93], "600 K": [640, 446, 271, 153], "900 K": [212, 534, 359, 196]}, "c": {"300 K": [451, 265, 139, 71], "600 K": [625, 431, 256, 131], "900 K": [393, 520, 338, 176]}}, "conductivity_over_relaxation_time_1e18_per_ohm_m_s": {"300 K": [0.041, 0.4, 3.6, 28], "600 K": [0.033, 0.33, 3.1, 25], "900 K": [0.055, 0.26, 2.5, 21]}, "conductivity_over_relaxation_time_by_axis_1e18_per_ohm_m_s": {"a": {"300 K": [0.041, 0.4, 3.7, 29], "600 K": [0.034, 0.33, 3.2, 26], "900 K": [0.061, 0.27, 2.6, 23]}, "c": {"300 K": [0.042, 0.41, 3.5, 26], "600 K": [0.032, 0.32, 2.9, 22], "900 K": [0.044, 0.23, 2.2, 18]}}, "undoped_seebeck_coefficient_microvolt_per_K": {"600 K": -54, "900 K": -78}, "undoped_seebeck_coefficient_with_scattering_by_density_of_states_microvolt_per_K": {"600 K": -26, "900 K": -195}, "undoped_seebeck_coefficient_by_axis_microvolt_per_K": {"a": {"600 K": -135, "900 K": -132}, "c": {"600 K": 188, "900 K": 102}}, "undoped_conductivity_over_relaxation_time_1e18_per_ohm_m_s": {"600 K": 0.0016, "900 K": 0.052}, "undoped_conductivity_over_relaxation_time_by_axis_1e18_per_ohm_m_s": {"a": {"600 K": 0.0018, "900 K": 0.06}, "c": {"600 K": 0.0012, "900 K": 0.036}}, "undoped_carriers_of_each_sign_per_cm3": {"600 K": 2.3e+16, "900 K": 8.4e+17}, "fermi_level_below_the_valence_band_top_eV": {"300 K": [-0.07, 0.0, 0.09, 0.24], "600 K": [-0.21, -0.09, 0.04, 0.2], "900 K": [-0.38, -0.23, -0.05, 0.16]}, "conductivity_mass_in_electron_masses": {"300 K": [0.68, 0.7, 0.78, 1.0], "600 K": [0.86, 0.86, 0.91, 1.1], "900 K": [1.1, 1.1, 1.1, 1.3]}, "seebeck_mass_in_electron_masses": {"300 K": [0.76, 0.81, 1.2, 3.0], "600 K": [1.5, 1.5, 1.8, 3.0], "900 K": [2.3, 2.3, 2.4, 2.9]}, "highest_power_factor_over_relaxation_time_1e10_W_per_m_K2_s": {"300 K": 21, "600 K": 53, "900 K": 76}, "doping_at_that_power_factor_per_cm3": {"300 K": 1e+21, "600 K": 1e+21, "900 K": 1e+21}, "seebeck_coefficient_at_that_power_factor_microvolt_per_K": {"300 K": 86, "600 K": 147, "900 K": 190}, "with_a_coefficient_of_at_least_100_microvolt_per_K": {"highest_power_factor_over_relaxation_time_1e10_W_per_m_K2_s": {"300 K": 11}, "doping_at_that_power_factor_per_cm3": {"300 K": 3e+20}, "seebeck_coefficient_at_that_power_factor_microvolt_per_K": {"300 K": 100}}, "gap_of_these_bands_eV": 0.83}, "ground_state": {"method": "r²SCAN", "program": "dft", "energy_above_hull_meV_per_atom": 0, "magnetic_order": "none"}, "notes_on_the_results": {"notes": ["The bands are r²SCAN's, corrected by a fit to HSE06's own levels at 35 k-points. Near the edges the fit misses a point that is left out of it by about 5 meV, on average.", "The bands have a gap of 0.83 eV, against a gap of 0.63 eV in r²SCAN with spin–orbit coupling. HSE06 was made self-consistent on a thin k-mesh, which can widen a narrow gap by about 0.05 eV.", "Within 0.3 eV of their top, the valence bands have maxima at Γ (one valley), at Γ (one valley, 0.12 eV lower), at Γ (one valley, 0.21 eV lower), at the zone-boundary point k = (0.5, 0.5, 0.5) (2 valleys, shared by 3 bands of one spin, 0.23 eV lower) and further off at other points. Here k is in the reciprocal axes of the conventional cell. Valleys with a barrier of under 15 meV between them count as one. Where the coupling parts the spins, a valley that is named for a point may lie beside it.", "The undoped crystal's own electrons and holes change the coefficient by 10 μV/K or more up to 10¹⁹ per cm³ at 900 K, and the second set's often at heavier doping and lower temperature too. Those values hang on the gap, and on giving electrons and holes the same relaxation time.", "The undoped values hang on the gap, and the coefficient above all on the assumption that electrons and holes have the same relaxation time. At 600 K they hold only for a perfect crystal, since a real one's defects can outnumber so few carriers. At 300 K the gap is too wide for the sums to give them.", "The highest power factor is sought among the dopings of 10¹⁷ to 10²¹ per cm³ that give the coefficient the carriers' own sign, and leave the Fermi level within 0.5 eV of the gap. At 300, 600 and 900 K it is still rising at one of those limits. At 300 K its coefficient is under 100 μV/K in size, so the carriers' own conduction of heat would leave a poor thermoelectric.", "The remaining notes are on the crystal's structure and ground state.", "Without spin–orbit coupling, a narrow gap in r²SCAN of a compound of Sb, Te, Hg or Tl can be too wide as well as too narrow."]}, "run_times": {"this_property": ["r²SCAN+SOC single point with band energies, 6 runs (12 atoms, 75 k-points): from 26 s (bands at 5 k-points) to 93 s (bands at 55 k-points) on 16 vCPUs (Intel Xeon), summing to 5.3 min.", "Gaussian-process model of a hybrid's correction to the bands, 3 runs: 1 s each on 4 vCPUs (AMD EPYC), summing to 3 s.", "HSE06+SOC single point with band energies, 3 runs (12 atoms, 16 k-points, light settings): from 6.1 min (bands at 9 k-points) to 6.5 min (bands at 12 k-points) on 16 vCPUs (Intel Xeon), summing to 19 min.", "BoltzTraP2, band interpolation and Boltzmann transport (12 atoms, 28 bands, 163 irreducible k-points): 5 s on 4 vCPUs (AMD EPYC).", "BoltzTraP2, band interpolation and search for valleys (12 atoms, 28 bands, 163 irreducible k-points): 2 s on 4 vCPUs (AMD EPYC).", "Together these used 6.5 vCPU-hours."]}}